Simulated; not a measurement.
{"material": "ZrO2 with Ce on 6.25% of the cation sites, with the dopants in quasi-random arrangement 3, stress-free", "series": ["ZrO2 with 2 Ce on cation sites, in a cell of 32 formula units, stress-free: the dopants' arrangement changes", "ZrO2 with 2 X on cation sites, in a cell of 32 formula units, with the dopants in quasi-random arrangement 3, stress-free: the element X changes", "ZrO2 with n Ce on cation sites, in a cell of 32 formula units, with the dopants in quasi-random arrangement 3, stress-free: the number n changes"], "method": "Plane-wave PAW DFT in our DFT code, with static nuclei, in a neutral periodic cell of 32 formula units, Zr30Ce2O64. Structures were searched with the learned potential PET-MAD, which also proposed the steps, and relaxed on r²SCAN+rVV10's forces at the k-point (¼, ¼, ¼). Values in r²SCAN, PBEsol and LDA are each relaxed again in that functional, on its own lattice, and HSE06's are single points on the r²SCAN+rVV10 structures. Energies, gaps and charges are taken on four k-points that include Γ, after a search for lower electronic states, which also tries spin in the main method, and in the others if the gap is narrow. A gap is between the last filled and the first empty level there, a defect's included. The smooth cutoff is centred at 570 eV, or 510 eV in HSE06. The cell's edges are free and its angles held, but for the monoclinic phase's own. The polar phase's long axis is a, its polar and spacer layers alternate along b, and its polar axis is c. Space groups are those of the pure oxides. Each phase was tested for a plateau by relaxing its atoms further, towards 0.001 eV/Å, and then its cell if they moved, and any fall of over 0.5 meV per formula unit was kept. The cations are in one fixed quasi-random arrangement. Coordinations are Hoppe's effective ones, with their weighted bond lengths. The search for the tetragonal phase leans against forms in which Hf and Zr lose their eighth bond, and of two searches for a sevenfold phase, one that keeps it whole is preferred to one that half collapses. Two cells' levels are lined up by the mean electrostatic potential at their O atoms. There is no vibrational, surface or interface energy.", "known_errors": ["The checks against measurements give mean differences, for r²SCAN+rVV10 unless another method is named. Our marks were set beforehand. A value's is in brackets, and changes between compositions or stresses have to be within 50% of their size, with 80% going the right way.", "The polar phase's lattice constants, against measured ones of HfO2 with Ce, Y or Zr and of ZrO2: 0.6% off on 16 values (mark 1%). This met our marks.", "The HSE06 gap, against a film of Hf0.5Zr0.5O2: 6% too high on 1 value (mark 10%). This met our marks.", "The tetragonal phase's energy over the monoclinic's at 0 K, against the heats of that change in hot HfO2 and ZrO2: 28% too high on 2 values (mark 30%); the change is 98% off. This missed our marks.", "Whether the dopants with which one lab found a high remanent polarisation (Y, La, Sr, Ba, Nd, Sm and Er) favour polar over monoclinic HfO2, at 6.25%, more than those with a low one (Al, Ga, In, Mg, Co and Ni): 42 of 42 pairs go the right way. This met our marks. The order within either group wasn't tested.", "Which way HfO2's phases move with more Y, Sr, Ba, Mg or Ce, against experiment: 5 of 6 go the right way. This met our marks. The wrong one is Mg's.", "Other dopants weren't checked, nor the effects of vacancies or strain.", "VASP's r²SCAN+rVV10 differs by 6% on 23 energies (of 36 meV per formula unit on average).", "In undoped crystals, on 33 energies (of 47 meV per formula unit on average), the differences from the RPA are 6% for r²SCAN+rVV10, 33% for r²SCAN, 13% for PBEsol, 35% for LDA and 50% for HSE06.", "A doped cell's stress-free phases are searched twice, the second time harder. So a lower form may remain.", "Another quasi-random arrangement of the dopants changed 84 energies between phases by 24% on average, and 28 meV per formula unit at most."], "energy_over_the_polar_phase_meV_per_formula_unit": {"monoclinic (P2₁/c)": {"r²SCAN+rVV10": -20.5, "r²SCAN": -37.0, "PBEsol": -39.7, "LDA": -25.4, "HSE06": -49.4, "methods_agree_on_the_sign": "yes"}, "antipolar orthorhombic (Pbca)": {"r²SCAN+rVV10": -10.1, "r²SCAN": -6.2, "PBEsol": -7.5, "LDA": -9.3, "HSE06": -3.6, "methods_agree_on_the_sign": "yes"}, "tetragonal (P4₂/nmc)": {"r²SCAN+rVV10": 16.0, "r²SCAN": 20.6, "PBEsol": 13.9, "LDA": -4.2, "HSE06": 22.1, "methods_agree_on_the_sign": "no"}}, "lowest_of_these": {"r²SCAN+rVV10": "monoclinic", "r²SCAN": "monoclinic", "PBEsol": "monoclinic", "LDA": "monoclinic", "HSE06": "monoclinic"}, "changes": {"from": "ZrO2 with Ce on 6.25% of the cation sites, stress-free", "the polar phase's own energy, in meV per formula unit": {"r²SCAN+rVV10": 0.4, "r²SCAN": 0.4, "PBEsol": 0.3, "LDA": 0.3, "HSE06": 0.4, "methods_agree_on_the_sign": "too close to tell"}, "the monoclinic (P2₁/c) phase's energy over the polar phase's, in meV per formula unit": {"r²SCAN+rVV10": -0.2, "r²SCAN": -0.2, "PBEsol": -0.3, "LDA": -0.3, "HSE06": 0.1, "methods_agree_on_the_sign": "too close to tell"}, "the antipolar orthorhombic (Pbca) phase's energy over the polar phase's, in meV per formula unit": {"r²SCAN+rVV10": -0.4, "r²SCAN": -0.4, "PBEsol": -0.3, "LDA": -0.2, "HSE06": -0.3, "methods_agree_on_the_sign": "too close to tell"}, "the tetragonal (P4₂/nmc) phase's energy over the polar phase's, in meV per formula unit": {"r²SCAN+rVV10": -0.4, "r²SCAN": -0.5, "PBEsol": -0.3, "LDA": -0.3, "HSE06": -0.4, "methods_agree_on_the_sign": "too close to tell"}, "the polar phase's gap, in eV": {"r²SCAN+rVV10": 0.0, "r²SCAN": 0.01, "PBEsol": 0.0, "LDA": 0.01, "HSE06": 0.0, "methods_agree_on_the_sign": "too close to tell"}, "the polar phase's last filled and first empty levels, in eV": {"HSE06": [0.0, 0.0]}}, "phases": {"polar orthorhombic (Pca2₁)": {"search": "PET-MAD relaxed 51 starts, of which 51 kept this phase, and r²SCAN+rVV10 refined 2.", "r²SCAN+rVV10": {"a_b_c_A": [5.288, 5.088, 5.11], "volume_per_cation_site_A3": 34.37, "by_element": {"Ce": {"coordination": 6.7, "bond_A": 2.265, "bader_charge_e": 2.41}, "Zr": {"coordination": 6.7, "bond_A": 2.149, "bader_charge_e": 2.69}, "O": {"coordination": 3.4, "bond_A": 2.153, "bader_charge_e": -1.34}}, "mean_anion_shifts_from_fluorite_A": {"tetragonal_along_a": 0.352, "polar_along_c": 0.279, "antipolar_along_c": 0.274}, "rms_shift_from_the_pure_phase_A": 0.07}, "r²SCAN": {"a_b_c_A": [5.304, 5.099, 5.124]}, "PBEsol": {"a_b_c_A": [5.273, 5.078, 5.098]}, "LDA": {"a_b_c_A": [5.229, 5.044, 5.059]}, "gap_eV": {"r²SCAN+rVV10": 2.38, "r²SCAN": 2.34, "PBEsol": 2.1, "LDA": 2.16, "HSE06": 3.99}}, "monoclinic (P2₁/c)": {"search": "PET-MAD relaxed 51 starts, of which 51 kept this phase, and r²SCAN+rVV10 refined 2.", "r²SCAN+rVV10": {"a_b_c_A": [5.309, 5.157, 5.253], "angles_deg": [90.0, 90.0, 99.0], "volume_per_cation_site_A3": 35.51, "by_element": {"Ce": {"coordination": 6.7, "bond_A": 2.252, "bader_charge_e": 2.41}, "Zr": {"coordination": 6.7, "bond_A": 2.146, "bader_charge_e": 2.68}, "O": {"coordination": 3.4, "bond_A": 2.151, "bader_charge_e": -1.33}}}, "r²SCAN": {"a_b_c_A": [5.359, 5.185, 5.241], "angles_deg": [90.0, 90.0, 99.3]}, "PBEsol": {"a_b_c_A": [5.322, 5.16, 5.227], "angles_deg": [90.0, 90.0, 99.5]}, "LDA": {"a_b_c_A": [5.261, 5.116, 5.2], "angles_deg": [90.0, 90.0, 99.4]}, "gap_eV": {"r²SCAN+rVV10": 2.5, "r²SCAN": 2.44, "PBEsol": 2.21, "LDA": 2.28, "HSE06": 4.11}, "last_filled_and_first_empty_levels'_shifts_from_the_polar_phase_eV": {"HSE06": [-0.03, 0.09]}}, "antipolar orthorhombic (Pbca)": {"search": "PET-MAD relaxed 51 starts, of which 51 kept this phase, and r²SCAN+rVV10 refined 2.", "r²SCAN+rVV10": {"a_b_c_A": [5.278, 5.062, 5.108], "volume_per_cation_site_A3": 34.12, "by_element": {"Ce": {"coordination": 6.8, "bond_A": 2.265, "bader_charge_e": 2.41}, "Zr": {"coordination": 6.8, "bond_A": 2.152, "bader_charge_e": 2.69}, "O": {"coordination": 3.4, "bond_A": 2.155, "bader_charge_e": -1.34}}}, "r²SCAN": {"a_b_c_A": [5.288, 5.075, 5.123]}, "PBEsol": {"a_b_c_A": [5.265, 5.052, 5.096]}, "LDA": {"a_b_c_A": [5.227, 5.017, 5.055]}, "gap_eV": {"r²SCAN+rVV10": 2.5, "r²SCAN": 2.46, "PBEsol": 2.23, "LDA": 2.29, "HSE06": 4.12}, "last_filled_and_first_empty_levels'_shifts_from_the_polar_phase_eV": {"HSE06": [-0.12, 0.01]}}, "tetragonal (P4₂/nmc)": {"search": "PET-MAD relaxed 51 starts, of which 51 kept this phase, and r²SCAN+rVV10 refined 2.", "r²SCAN+rVV10": {"a_b_c_A": [5.216, 5.106, 5.103], "volume_per_cation_site_A3": 33.98, "by_element": {"Ce": {"coordination": 7.6, "bond_A": 2.292, "bader_charge_e": 2.42}, "Zr": {"coordination": 6.7, "bond_A": 2.159, "bader_charge_e": 2.7}, "O": {"coordination": 3.4, "bond_A": 2.166, "bader_charge_e": -1.34}}, "rms_shift_from_the_pure_phase_A": 0.06, "share_of_Hf_and_Zr_with_eight_bonds_of_those_that_vacancies_allow": 1}, "r²SCAN": {"a_b_c_A": [5.244, 5.116, 5.114]}, "PBEsol": {"a_b_c_A": [5.191, 5.093, 5.089]}, "LDA": {"a_b_c_A": [5.123, 5.056, 5.051]}, "gap_eV": {"r²SCAN+rVV10": 2.75, "r²SCAN": 2.69, "PBEsol": 2.47, "LDA": 2.56, "HSE06": 4.29}, "last_filled_and_first_empty_levels'_shifts_from_the_polar_phase_eV": {"HSE06": [-0.2, 0.1]}}, "non-polar orthorhombic (Pbcn)": {"search": "PET-MAD relaxed 51 starts, of which 50 kept this phase, and r²SCAN+rVV10 refined 2.", "not_found": "In r²SCAN+rVV10 it relaxed to a structure nearer to the tetragonal phase. It ended 0.06 Å rms from the pure tetragonal phase, with 0 atoms over 0.7 Å from its sites, and 3% of the way to the polar phase. That end lies at +16.0 meV per formula unit from the polar phase."}}, "r²SCAN+rVV10_structure_of_the_polar_phase": {"cell_A": [[10.577, 0.0, 0.0], [0.0, 10.176, 0.0], [0.0, 0.0, 10.219]], "fractional_positions": {"Ce": "0.0105 0.0019 0.0050; 0.2602 0.2487 0.5056", "Zr": "0.0134 0.0054 0.5006; 0.9848 0.2457 0.2518; 0.9847 0.2404 0.7502; 0.0146 0.5079 0.9992; 0.0150 0.5118 0.4969; 0.9835 0.7397 0.2497; 0.9842 0.7376 0.7459; 0.2382 0.0086 0.2539; 0.2362 0.0054 0.7510; 0.2659 0.2412 0.9992; 0.2355 0.5118 0.2453; 0.2341 0.5106 0.7522; 0.2689 0.7396 0.9996; 0.2665 0.7420 0.4998; 0.5154 0.0073 0.0007; 0.5162 0.0093 0.4990; 0.4852 0.2419 0.2481; 0.4880 0.2405 0.7540; 0.5162 0.5074 0.0002; 0.5174 0.5106 0.4993; 0.4852 0.7429 0.2502; 0.4857 0.7412 0.7492; 0.7344 0.0107 0.2502; 0.7340 0.0070 0.7488; 0.7638 0.2442 0.0002; 0.7656 0.2421 0.5005; 0.7343 0.5090 0.2497; 0.7343 0.5068 0.7476; 0.7638 0.7382 0.9969; 0.7644 0.7427 0.4994", "O": "0.1378 0.1464 0.1303; 0.1094 0.1376 0.3739; 0.1286 0.1342 0.6303; 0.1219 0.1486 0.8739; 0.0662 0.4121 0.1785; 0.1797 0.4207 0.4204; 0.0748 0.4015 0.6697; 0.1841 0.4115 0.9318; 0.1343 0.6456 0.1226; 0.1159 0.6496 0.3739; 0.1342 0.6410 0.6233; 0.1154 0.6413 0.8729; 0.0744 0.9059 0.1931; 0.1874 0.9125 0.4374; 0.0667 0.9046 0.6814; 0.1881 0.9038 0.9260; 0.3850 0.1071 0.1252; 0.3729 0.1027 0.3737; 0.3875 0.1038 0.6302; 0.3670 0.1038 0.8773; 0.3171 0.3420 0.1814; 0.4376 0.3462 0.4251; 0.3231 0.3425 0.6959; 0.4365 0.3377 0.9360; 0.3861 0.6073 0.1247; 0.3658 0.6085 0.3738; 0.3848 0.6049 0.6251; 0.3672 0.6051 0.8755; 0.3198 0.8417 0.1782; 0.4347 0.8403 0.4302; 0.3181 0.8377 0.6809; 0.4363 0.8387 0.9295; 0.6338 0.1444 0.1256; 0.6168 0.1460 0.3759; 0.6356 0.1429 0.6260; 0.6150 0.1412 0.8771; 0.5686 0.4098 0.1783; 0.6859 0.4114 0.4299; 0.5688 0.4072 0.6774; 0.6823 0.4083 0.9266; 0.6349 0.6445 0.1258; 0.6163 0.6450 0.3754; 0.6348 0.6435 0.6253; 0.6160 0.6420 0.8748; 0.5691 0.9094 0.1799; 0.6832 0.9095 0.4276; 0.5677 0.9077 0.6782; 0.6845 0.9082 0.9282; 0.8792 0.1158 0.1313; 0.8637 0.1074 0.3776; 0.8840 0.1055 0.6258; 0.8595 0.1124 0.8724; 0.8177 0.3459 0.1778; 0.9344 0.3417 0.4291; 0.8200 0.3416 0.6785; 0.9347 0.3399 0.9293; 0.8833 0.6084 0.1239; 0.8658 0.6078 0.3738; 0.8837 0.6048 0.6231; 0.8647 0.6002 0.8735; 0.8242 0.8496 0.1697; 0.9317 0.8397 0.4283; 0.8168 0.8403 0.6763; 0.9300 0.8285 0.9215"}}, "run_times": ["one phase's search with PET-MAD, and its r²SCAN+rVV10 relaxations in our DFT code, 5 runs (96 atoms): 186 to 281 s each on 4 vCPUs (AMD EPYC).", "one phase's search with PET-MAD, and its r²SCAN+rVV10 relaxations in our DFT code, 5 runs (96 atoms): 201 to 442 s each on 8 vCPUs (AMD EPYC 9755, Intel Xeon).", "tighter r²SCAN+rVV10 relaxations of the phases in our DFT code, 4 runs (96 atoms): 54 to 80 s each on 8 vCPUs (AMD EPYC, Intel Xeon).", "r²SCAN+rVV10 single points in our DFT code, with a search for lower electronic states and Bader charges (96 atoms): 2,451 s on 8 vCPUs (Intel Xeon).", "the phases, bands and saddle relaxed again in r²SCAN, in our DFT code, with steps from PET-MAD (96 atoms): 2,407 s on 8 vCPUs (Intel Xeon).", "tighter r²SCAN relaxations of the phases in our DFT code (96 atoms): 287 s on 8 vCPUs (Intel Xeon).", "r²SCAN single points in our DFT code, with a search for lower electronic states (96 atoms): 638 s on 8 vCPUs (AMD EPYC).", "the phases, bands and saddle relaxed again in PBEsol, in our DFT code, with steps from PET-MAD (96 atoms): 2,690 s on 8 vCPUs (Intel Xeon).", "tighter PBEsol relaxations of the phases in our DFT code (96 atoms): 148 s on 8 vCPUs (AMD EPYC).", "PBEsol single points in our DFT code, with a search for lower electronic states (96 atoms): 745 s on 8 vCPUs (Intel Xeon).", "the phases, bands and saddle relaxed again in LDA, in our DFT code, with steps from PET-MAD (96 atoms): 2,187 s on 8 vCPUs (Intel Xeon).", "tighter LDA relaxations of the phases in our DFT code (96 atoms): 235 s on 8 vCPUs (Intel Xeon).", "LDA single points in our DFT code, with a search for lower electronic states (96 atoms): 288 s on 8 vCPUs (AMD EPYC).", "HSE06 single points in our DFT code, with a search for lower electronic states (96 atoms): 6,497 s on 16 vCPUs (Intel Xeon)."]}